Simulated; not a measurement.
{"formula": "AgInHfS4", "space_group": "Imma", "property": "effective masses", "method": {"name": "r²SCAN without spin–orbit coupling or phonons, as the bare bands' conductivity masses, averaged over each edge's carriers at 300 K", "program": "The DFT code and BoltzTraP2 26.3.1", "known_error": "In our tests against HSE06 with spin–orbit coupling, r²SCAN's mean masses were 8% off for the electrons of 12 semiconductors and 13% off for the holes of nine, which were mostly too light."}, "notes": ["A carrier's mass is the harmonic mean over directions.", "The distance to the next band is the least at one k-point, among the states within 0.1 eV of the edge.", "The remaining notes are on the crystal's structure and ground state.", "r²SCAN puts Cu's and Ag's filled d levels too high, so such a compound's gap is typically 0.6 to 1.1 eV too narrow, and can close."], "values": {"electron_mass_mₑ": 0.41, "electron_masses_by_direction_mₑ": {"along b": 0.34, "along c": 0.42, "along a": 0.5}, "electron_density_of_states_mass_mₑ": 0.38, "effective_density_of_conduction_states_at_300_K_per_cm3": 6e+18, "conduction_bottom_at": "Γ", "distance_to_the_next_conduction_band_eV": 0.43, "hole_mass_mₑ": 0.79, "hole_masses_by_direction_mₑ": {"along a": 0.41, "along c": 1.1, "along b": 2.0}, "hole_density_of_states_mass_mₑ": 1.1, "effective_density_of_valence_states_at_300_K_per_cm3": 3e+19, "valence_top_at": "Γ", "distance_to_the_next_valence_band_eV": 0.0}, "structure": {"cell": {"a": 7.488, "b": 7.605, "c": 11.055}, "sites": [["Ag", "4e", 0, 0.25, 0.6219], ["In", "4a", 0, 0, 0], ["Hf", "4c", 0.25, 0.25, 0.25], ["S", "8h", 0, 0.0212, 0.2471], ["S", "8i", 0.2347, 0.25, 0.0169]], "relaxed_in": "r²SCAN", "starting_structure": "a calculated one from the Alexandria database"}, "ground_state": {"method": "r²SCAN", "program": "dft", "energy_above_hull_meV_per_atom": 17, "magnetic_order": "none"}, "run_times": {"this_property": ["r²SCAN single point with band energies, 6 runs (14 atoms, 72 k-points): from 11 s (bands at 38 k-points) to 38 s (bands at 320 k-points) on 16 vCPUs (AMD EPYC), summing to 2.3 min.", "BoltzTraP2, band interpolation and Boltzmann transport (14 atoms, 6 bands, 730 irreducible k-points): 30 s on 4 vCPUs (AMD EPYC).", "Together these used 39 vCPU-minutes."]}}